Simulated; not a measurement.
{"formula": "SrCaPbCl6", "space_group": "P4_2nm", "property": "Bader charges", "method": {"name": "r²SCAN+rVV10, with Bader's analysis of the density", "program": "our DFT code", "known_error": "In our tests on over 100 crystals, our DFT code's and VASP's mean charges of an element differed by 0.01 e in the median, and by about 0.3 e at most, in perchlorates, where our DFT code's match a calculation with all the electrons."}, "notes": ["A Bader charge is not an oxidation state: in a salt it's usually smaller, and in an alloy it also counts how the atoms share the space.", "Our own script averages the atoms' charges, and gives any maximum of the density on a bond between two like atoms of a non-metal or metalloid to those atoms.", "The values leave out spin–orbit coupling.", "The remaining notes are on the crystal's structure and ground state.", "Without spin–orbit coupling, the gap in r²SCAN+rVV10 of a halide of Tl or Pb is typically about 10% too narrow.", "With spin–orbit coupling a gap in r²SCAN+rVV10 is usually too narrow, so it needn't be nearer the real one than the gap without."], "values": {"mean_charges_e": {"Sr": 1.64, "Ca": 1.61, "Pb": 1.37, "Cl": -0.77}, "mean_basin_volumes_Å3": {"Sr": 19.0, "Ca": 13.3, "Pb": 24.5, "Cl": 36.7}}, "structure": {"cell": {"a": 6.573, "c": 13.019}, "sites": [["Sr", "2a", 0, 0, 0], ["Ca", "2a", 0, 0, 0.3337], ["Pb", "2a", 0, 0, 0.6672], ["Cl", "4c", 0.1917, 0.1917, 0.1744], ["Cl", "4c", 0.1922, 0.1922, 0.4924], ["Cl", "4c", 0.2054, 0.2054, 0.8339]], "relaxed_in": "r²SCAN+rVV10", "starting_structure": "a calculated one from the Alexandria database"}, "ground_state": {"method": "r²SCAN+rVV10", "program": "our DFT code", "energy_above_hull_meV_per_atom": 61, "magnetic_order": "none"}, "run_times": {"this_property": ["Our DFT code, r²SCAN+rVV10 single point with Bader charges (18 atoms, 64 k-points): 56 s on 4 vCPUs (Intel Xeon)."]}}